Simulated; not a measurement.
{"formula": "Sr4Mg3F14", "space_group": "P-62m", "property": "Seebeck coefficient against doping and temperature", "of": {"carriers": "holes"}, "method": {"name": "Boltzmann equation at a constant relaxation time, on HSE06's bands with spin–orbit coupling, as our own script fitted them to its levels and r²SCAN's", "program": "The DFT code and BoltzTraP2 26.3.1", "known_error": "In our only tests with gaps over 1 eV in r²SCAN, on three oxides and TiCoSb, whose gaps reach 2.2 eV, it fell short of all 14 measured coefficients, typically by a third."}, "notes": ["BoltzTraP2 interpolated the bands from 41 k-points that symmetry leaves distinct, and misses further points near the edges by about 2 meV.", "Each mass is that of one parabolic band with as many holes and the same conductivity or Seebeck coefficient.", "The values without an axis are for grains of all orientations side by side.", "While one sign of carrier conducts, the coefficient depends on how the relaxation time changes with energy, and not on its length. The second set of values has scattering in proportion to the density of states, which in doped crystals missed measurements by more, nearly always falling short, and sometimes had the wrong sign.", "Doping only moves the Fermi level in the static crystal's bands, which is crude at 10²¹ per cm³. Phonon drag and polarons are left out, and whether the crystal can be so doped or so heated isn't calculated.", "The remaining notes are on the crystal's structure and ground state.", "The gap of a halide in r²SCAN is typically 25 to 35% too narrow, by our tests."], "caution": "Some of these results are doubtful; see the notes after them.", "values": {"net_doping_per_cm3": [1e+18, 1e+19, 1e+20, 1e+21], "seebeck_coefficient_microvolt_per_K": {"300 K": [729, 531, 337, 166], "600 K": [840, 641, 444, 250], "900 K": [895, 697, 499, 302]}, "seebeck_coefficient_with_scattering_by_density_of_states_microvolt_per_K": {"300 K": [610, 412, 220, 57], "600 K": [748, 550, 353, 163], "900 K": [822, 624, 426, 232]}, "seebeck_coefficient_by_axis_microvolt_per_K": {"a": {"300 K": [726, 528, 335, 166], "600 K": [838, 640, 442, 249], "900 K": [893, 694, 496, 300]}, "c": {"300 K": [734, 536, 342, 166], "600 K": [842, 644, 446, 252], "900 K": [900, 702, 503, 307]}}, "conductivity_over_relaxation_time_1e18_per_ohm_m_s": {"300 K": [0.0029, 0.029, 0.28, 2.2], "600 K": [0.0013, 0.013, 0.13, 1.2], "900 K": [0.00085, 0.0085, 0.084, 0.8]}, "conductivity_over_relaxation_time_by_axis_1e18_per_ohm_m_s": {"a": {"300 K": [0.0029, 0.029, 0.28, 2.1], "600 K": [0.0013, 0.013, 0.13, 1.1], "900 K": [0.00082, 0.0082, 0.082, 0.78]}, "c": {"300 K": [0.003, 0.03, 0.29, 2.3], "600 K": [0.0013, 0.013, 0.13, 1.2], "900 K": [0.00089, 0.0089, 0.089, 0.85]}}, "fermi_level_below_the_valence_band_top_eV": {"300 K": [-0.15, -0.09, -0.03, 0.03], "600 K": [-0.4, -0.28, -0.16, -0.03], "900 K": [-0.66, -0.48, -0.3, -0.12]}, "conductivity_mass_in_electron_masses": {"300 K": [9.6, 9.6, 10, 13], "600 K": [22, 22, 22, 24], "900 K": [33, 33, 34, 35]}, "seebeck_mass_in_electron_masses": {"300 K": [6.2, 6.2, 6.3, 7.1], "600 K": [7.3, 7.3, 7.3, 7.3], "900 K": [7.5, 7.5, 7.5, 7.5]}, "highest_power_factor_over_relaxation_time_1e10_W_per_m_K2_s": {"300 K": 6.0, "600 K": 7.3, "900 K": 7.4}, "doping_at_that_power_factor_per_cm3": {"300 K": 9e+20, "600 K": 1e+21, "900 K": 1e+21}, "seebeck_coefficient_at_that_power_factor_microvolt_per_K": {"300 K": 171, "600 K": 250, "900 K": 302}, "gap_of_these_bands_eV": 9.23}, "structure": {"cell": {"a": 6.674, "c": 7.169}, "sites": [["Sr", "2c", "1/3", "2/3", 0], ["Sr", "2e", 0, 0, 0.2377], ["Mg", "3g", 0.4619, 0, 0.5], ["F", "2d", "1/3", "2/3", 0.5], ["F", "3f", 0.7345, 0, 0], ["F", "3g", 0.7571, 0, 0.5], ["F", "6i", 0.3928, 0, 0.2369]], "relaxed_in": "r²SCAN", "starting_structure": "a guess, made by putting other elements into another crystal's structure, and relaxing or resizing it with learned potentials"}, "ground_state": {"method": "r²SCAN", "program": "dft", "energy_above_hull_meV_per_atom": 25, "magnetic_order": "none"}, "notes_on_the_results": {"notes": ["The holes are so heavy that they may hop rather than move in bands, which the calculation assumes.", "The bands are r²SCAN's, corrected by a fit to HSE06's own levels at 36 k-points. Near the edges the fit misses a point that is left out of it by about 2 meV, on average.", "The bands have a gap of 9.23 eV, against a gap of 7.89 eV in r²SCAN with spin–orbit coupling.", "Within 0.3 eV of their top, the valence bands have maxima at Γ (one valley), at Γ (one valley, 0.05 eV lower), at M (3 valleys, in one spin–orbit branch, 0.07 eV lower), at a point near k = (0.35, 0, 0) (6 valleys, in one spin–orbit branch, 0.11 eV lower) and further off at other points. Here k is in the reciprocal axes of the conventional cell. Valleys with a barrier of under 15 meV between them count as one. Where the coupling parts the spins, a valley that is named for a point may lie beside it.", "The highest power factor is sought among the dopings of 10¹⁷ to 10²¹ per cm³ that give the coefficient the carriers' own sign, and leave the Fermi level within 0.5 eV of the gap. At 600 and 900 K it is still rising at one of those limits."]}, "run_times": {"this_property": ["r²SCAN+SOC single point with band energies, 3 runs (21 atoms, 4×4×4 k-mesh): from 36 s (bands at 28 k-points) to 52 s (bands at 37 k-points) on 16 vCPUs (Intel Xeon), summing to 2.1 min.", "Gaussian-process model of a hybrid's correction to the bands, 3 runs: 1 to 2 s each on 4 vCPUs (AMD EPYC), summing to 4 s.", "HSE06+SOC single point with band energies, 5 runs (21 atoms, 3×3×3 k-mesh, bands at 6 k-points, light settings): 2.2 to 4.2 min each on 32 vCPUs (Intel Xeon), summing to 18 min.", "BoltzTraP2, band interpolation and Boltzmann transport (21 atoms, 54 bands, 41 irreducible k-points): 17 s on 4 vCPUs (AMD EPYC).", "BoltzTraP2, band interpolation and search for valleys (21 atoms, 54 bands, 41 irreducible k-points): 4 s on 4 vCPUs (AMD EPYC).", "Together these used 10 vCPU-hours."]}}